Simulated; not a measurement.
{"title": "Co-reactant's ligand exchange, on α-cristobalite SiO₂(101) with 4.9 single silanols per nm²: first SiH(NMe₂)₃ binds at O–H and loses NMe₂ as HNMe₂; and in this step NH₃ replaces the grafted group's H with NH₂, releasing H₂", "sort": "co-reactant's ligand exchange", "process": "Steps of this sort occur in a co-reactant's half-cycle of atomic layer deposition. These molecules and this surface are one of many combinations that were calculated for comparison, and need not be a working process.", "equation": "O–SiH(NMe₂)₂* + NH₃ → O–Si(NH₂)(NMe₂)₂* + H₂", "notation": "A star marks what is bound to the surface. The atoms before a grafted atom count the surface's hydrogens that its ligands have taken, and it may be bonded to more. NMe₂ is dimethylamido.", "surface": "α-cristobalite SiO₂(101) with 4.9 single silanols per nm², carrying the product of O–H* + SiH(NMe₂)₃ → O–SiH(NMe₂)₂* + HNMe₂. Its Si atom is bonded to one O of the face's own", "molecules": ["SiH(NMe₂)₃, tris(dimethylamino)silane (3DMAS)", "NH₃, ammonia", "H₂, hydrogen"], "series": [{"series": "on α-cristobalite SiO₂(101) with 4.9 single silanols per nm²: first SiH(NMe₂)₃ binds at O–H and loses NMe₂ as HNMe₂; and in this step NH₃ replaces the grafted group's L with NH₂, releasing HL", "what_changes": "which ligand L reacts", "here": "H"}, {"series": "on α-cristobalite SiO₂(101) with 4.9 single silanols per nm²: first SiH(NMe₂)₃ binds at O–H and loses NMe₂ as HNMe₂; and in this step HY replaces the grafted group's H with Y, releasing H₂", "what_changes": "the molecule HY", "here": "NH₃"}], "method": {"slab": "The slab was cut from the bulk crystal, with two sheets of tetrahedra. Its lowest layers are held at the bulk's places, and their cut bonds are capped with H. Its top was annealed with the learned potential PET-MAD-S 1.6, and r²SCAN+rVV10 then chose among several forms. The cell has r²SCAN+rVV10's own lattice constants. For this record DFT relaxed all but the 40 held atoms of the slab's 131 (Si₃₃C₄H₂₈N₂O₆₄), in a periodic cell of 12.86 by 12.86 Å at 99° (1.63 nm²) that is 25 Å high. Any DFT that went into making the slab beforehand, as for its lattice constants, was done in our DFT code, another plane-wave PAW code.", "dft": "Plane-wave PAW DFT in VASP 6.6.1, with a cutoff of 500 eV, the Γ point alone, Gaussian smearing of 0.01 eV and a dipole correction. Each gas is one molecule in a box, at the same cutoff. The PAW datasets are VASP's C_GW_new, H_GW, N_GW_new, O_GW_new and Si, whose projectors are applied in real space on slabs. Structures were converged on r²SCAN+rVV10's own forces, to 0.03 eV/Å unless a doubt says otherwise, by our optimiser, in which a learned potential only chooses the next point. Each energy is then a single point from a fresh start, with its total moment held at a whole number. Where a closed shell on a slab had orbitals that polarise easily, or a narrow gap, a start with opposed moments was tried too, and a triplet if that won, if the gap was narrow or, in r²SCAN+rVV10, if one atom had filled and empty levels close together. A molecule with a small gap was tried at other total moments. Other methods began from r²SCAN+rVV10's moments, and on a slab kept an open shell's total. The lowest state is given, and that search can miss a lower one. The values in HSE06-D3(BJ), rev-vdW-DF2 and RPBE are such single points on r²SCAN+rVV10's structures, and not those methods' own minima or saddles. RPBE has no dispersion term, so can put a state that dispersion binds, as it does a large adsorbed molecule, far too high. Short launches in RPBE start each run, seed its spins, and print the charges of r²SCAN+rVV10's orbitals, which they then hold still. Their energies and forces, of which VASP can warn, aren't used.", "search": "Paths were searched with the potential PET-MAD (PET-MAD-S 1.6, learned from r²SCAN without spin), with D3(BJ) added. From 2 choices of reacting atoms it relaxed 203 poses with the bonds half made, tried to climb from 32 of them to saddles, and drove the bonds from 20 other starts, and found 51 paths, repeats included. The choices were of these sorts: at the grafted Si, with the molecule's hydrogen going straight to the H; at the grafted Si, with the molecule's proton passed on by an OH bonded to one Si. A second learned potential made 172 further searches for saddles and relaxed 200 poses of the adsorbed gas. The path that is given began as the second potential's proposal. 6 of the lowest paths were then tried in DFT. The record gives one that runs downhill from the gas if there is one, and otherwise the lowest, preferring those without side reactions. Each saddle has a negative curvature in DFT, and was followed down on both sides. A lower path, or another reaction altogether, may exist. Any barrier between the gas and the path's start wasn't searched for in DFT.", "clusters": "A value “on a cluster” is the slab's in HSE06-D3(BJ), plus the named method's less HSE06-D3(BJ)'s on H13N3O2Si2, which is cut from each structure around the reacting atoms, with H on its 8 cut bonds. A gas is its own cluster. Those runs are PySCF's, all-electron and scalar-relativistic (X2C), with density fitting and no counterpoise correction. The functionals are in x2c-TZVPPall with added diffuse functions, and the VV10 and rVV10 terms are evaluated on densities that were converged without them. CCSD(T) is on restricted Hartree–Fock orbitals in x2c-TZVPPall, with a frozen core, and without the empty natural orbitals that MP2 and HSE06 hardly fill. MP2 adds those orbitals and the step to x2c-QZVPPall with diffuse functions, without extrapolating. Whatever the cluster leaves out, such as most of a molecule's binding by dispersion, stays the hybrid's. As a test of the cut, the change from r²SCAN+rVV10 to HSE06-D3(BJ) in the barrier differs by 0.03 eV between cluster and slab, or 2% of that value. In six other cases, ωB97M-V's values on a cluster lay a mean 0.07 eV (6%) from its values on the whole slab in our DFT code, mostly binding more, and 0.19 eV (25%) for one adsorption.", "zero_point_terms": "They are harmonic, from the vibrations of 12 atoms at and around the reacting bonds, with all the others held. Each is for r²SCAN+rVV10's own states, and needn't suit a method whose value is between others. DFT's are from central differences of 0.03 Å, which soften the turning of an X–H, so that a free H₂'s or HF's reads up to about 200i cm⁻¹. "}, "known_errors": ["This sort of step missed our check against measurements. Against 4 measured apparent activation energies, of silanes with silica's OH and of water with Al–CH₃, with zero-point terms added, r²SCAN+rVV10 was off by 0.27 eV on average (31% of their mean size), and too low in 2. On the same structures the error was 0.26 eV (30%) in HSE06-D3(BJ), 0.28 eV (33%) in rev-vdW-DF2, 0.48 eV (56%) in RPBE. Of 5 differences over 0.3 eV between those cases, r²SCAN+rVV10 had the right sign in 3, and was off by 0.45 eV (55%) on average. One reference was measured in supercritical CO₂, and one is our slope through two measured rates. No barrier of a metal precursor, or on a nitride, was checked. As a rough test of energies, one molecule's ligand exchanges in r²SCAN+rVV10 released this share of a whole cycle's measured heat, which includes the film's condensation: 72% for Al₂O₃. These checks, and any counts of repeated searches, are from calculations in our DFT code, another code. On our DFT code's structures for 81 cases, VASP's barriers and energies differed from that code's by a mean 0.016 eV in r²SCAN+rVV10 (1.4% of their mean size), by 0.009 eV or less in HSE06-D3(BJ) and RPBE (under 1%), and by 0.031 eV in rev-vdW-DF2 (3%). In the 38 quickest of 64 cases that were repeated whole, r²SCAN+rVV10's values differed by a median 0.013 eV (1%). But three of those searches ended with another path or site, and had values up to fourfold, or 1.5 eV, apart.", "In 97 random steps of this kind, searched with one potential, a second search with twice the tries found a path more than 0.1 eV lower, or one with no barrier, in 16, where barriers averaged 0.9 eV. Three slower ones hadn't ended, and neither search can find a mechanism that wasn't among its routes.", "In our DFT code, a finer k-mesh moved barriers and reaction energies by under 0.01 eV on average (under 1%), and by 0.17 eV at most.", "Energies are electronic ones, extrapolated to no smearing, with no zero-point, thermal or entropy terms and no spin–orbit coupling. They hold for this slab and coverage, and the slab's size wasn't varied for this case."], "doubts": ["Some of these results are doubtful; see the notes after them."], "reacting_bonds": {"site_and_mechanism": "at the grafted Si, with the molecule's proton passed on by an OH bonded to one Si", "bonds_to_form": ["Si112–N132", "H133–O97", "H108–H113"], "bonds_to_break": ["N132–H133", "O97–H108", "Si112–H113"]}, "outcome": "One saddle was found on the path.", "values": [{"quantity": "barrier", "definition": "The energy of the saddle less that of the adsorbed complex. The path itself starts 0.49 eV above the latter, and no barrier between those two was calculated.", "eV": {"r²SCAN+rVV10": 1.54, "CCSD(T) on a cluster": 1.89, "HSE06-D3(BJ)": 1.66, "rev-vdW-DF2": 1.56, "RPBE": 1.81, "ωB97M-V on a cluster": 1.84}, "agreement": "The slab's 3 methods with dispersion span 0.12 eV, or 8% of r²SCAN+rVV10's value.", "zero_point_term_to_add_eV": {"r²SCAN+rVV10": -0.05}}, {"quantity": "saddle's energy from the gas", "definition": "The energy of the saddle less that of the reactants apart. It's negative where the saddle lies below the gas's level.", "eV": {"r²SCAN+rVV10": 0.9, "CCSD(T) on a cluster": 1.25, "HSE06-D3(BJ)": 1.01, "rev-vdW-DF2": 0.94, "RPBE": 1.48, "ωB97M-V on a cluster": 1.2}, "agreement": "The slab's 3 methods with dispersion agree on the sign, and span 0.11 eV, or 12% of r²SCAN+rVV10's value. RPBE, without dispersion, has the same sign as r²SCAN+rVV10.", "zero_point_term_to_add_eV": {"r²SCAN+rVV10": 0.04}}, {"quantity": "reverse barrier", "definition": "The energy of the saddle less that of the path's end.", "eV": {"r²SCAN+rVV10": 1.15, "CCSD(T) on a cluster": 1.41, "HSE06-D3(BJ)": 1.16, "rev-vdW-DF2": 1.02, "RPBE": 1.06, "ωB97M-V on a cluster": 1.39}, "agreement": "The slab's 3 methods with dispersion span 0.14 eV, or 12% of r²SCAN+rVV10's value.", "zero_point_term_to_add_eV": {"r²SCAN+rVV10": 0.06}}, {"quantity": "adsorption energy", "definition": "The energy of the adsorbed complex less that of the reactants apart. It's negative where the gas binds, before it reacts. Only places near the reacting sites were searched.", "eV": {"r²SCAN+rVV10": -0.65, "CCSD(T) on a cluster": -0.64, "HSE06-D3(BJ)": -0.65, "rev-vdW-DF2": -0.62, "RPBE": -0.33, "ωB97M-V on a cluster": -0.64}, "agreement": "The slab's 3 methods with dispersion agree on the sign, and span 0.03 eV, or 5% of r²SCAN+rVV10's value. RPBE, without dispersion, has the same sign as r²SCAN+rVV10.", "zero_point_term_to_add_eV": {"r²SCAN+rVV10": 0.09}}, {"quantity": "reaction energy", "definition": "The energy of the products apart less that of the reactants apart. It's negative where the step releases energy. The surface after was relaxed from this path's end, and may not be in its lowest form.", "eV": {"r²SCAN+rVV10": -0.64, "CCSD(T) on a cluster": -0.57, "HSE06-D3(BJ)": -0.57, "rev-vdW-DF2": -0.57, "RPBE": -0.42, "ωB97M-V on a cluster": -0.59}, "agreement": "The slab's 3 methods with dispersion agree on the sign, and span 0.07 eV, or 11% of r²SCAN+rVV10's value. RPBE, without dispersion, has the same sign as r²SCAN+rVV10.", "zero_point_term_to_add_eV": {"r²SCAN+rVV10": -0.17}}, {"quantity": "reaction energy to the lowest product found", "definition": "The same equation's energy, to the lowest product found, which DFT relaxed from a like state that this or another case had reached on the same face. This case's series take this value. Its route or site, before it relaxed: with the graft at another, like site. In it Si112 is bonded to O97, N115, N124 and N132; N132 is bonded to H135, H134 and Si112. It's the lower of the two in r²SCAN+rVV10, but in RPBE the product of the plain reaction energy lies lower.", "eV": {"r²SCAN+rVV10": -0.86, "HSE06-D3(BJ)": -0.76, "rev-vdW-DF2": -0.77, "RPBE": -0.38}, "agreement": "The slab's 3 methods with dispersion agree on the sign, and span 0.10 eV, or 12% of r²SCAN+rVV10's value. RPBE, without dispersion, has the same sign as r²SCAN+rVV10."}, {"quantity": "reaction energy before anything leaves", "definition": "The energy of the path's end less that of the reactants apart.", "eV": {"r²SCAN+rVV10": -0.26, "CCSD(T) on a cluster": -0.16, "HSE06-D3(BJ)": -0.15, "rev-vdW-DF2": -0.08, "RPBE": 0.42, "ωB97M-V on a cluster": -0.2}, "agreement": "The slab's 3 methods with dispersion agree on the sign, and span 0.18 eV, or 69% of r²SCAN+rVV10's value. RPBE, without dispersion, has the opposite sign to r²SCAN+rVV10.", "zero_point_term_to_add_eV": {"r²SCAN+rVV10": -0.02}}, {"quantity": "desorption energy of what leaves", "definition": "The energy of the products apart less that of the path's end. It includes the surface's relaxation afterwards, and no barrier to it was searched for.", "eV": {"r²SCAN+rVV10": -0.39, "CCSD(T) on a cluster": -0.41, "HSE06-D3(BJ)": -0.42, "rev-vdW-DF2": -0.49, "RPBE": -0.84, "ωB97M-V on a cluster": -0.39}, "agreement": "The slab's 3 methods with dispersion agree on the sign, and span 0.10 eV, or 26% of r²SCAN+rVV10's value. RPBE, without dispersion, has the same sign as r²SCAN+rVV10.", "zero_point_term_to_add_eV": {"r²SCAN+rVV10": -0.15}}], "rate_constants": {"about": "log₁₀ of rates in s⁻¹ over one saddle at one site, by harmonic transition-state theory. Each takes its method's energies, and r²SCAN+rVV10's quantum vibrations of the atoms that the zero-point terms cover, with those under 50 cm⁻¹ raised to that. The spread is that of the methods with dispersion. It isn't the whole error, since tunnelling, other paths, anharmonic motion and the other atoms' entropy are left out. None is given where a barrier is too low for the theory, or from a molecule that the method binds by under 3kT. They haven't been checked against measurements, and aren't rates of growth or etching.", "tables": [{"of": "From the gas over the saddle. It's for a free site and an ideal gas at 1 Torr, and holds while adsorbed molecules mostly desorb again. None is given where they would mostly fill the site.", "rates": [{"celsius": 100, "log10_per_second": {"r²SCAN+rVV10": -10.6, "CCSD(T) on a cluster": -15.4, "HSE06-D3(BJ)": -12.2, "rev-vdW-DF2": -11.2, "RPBE": -18.5, "ωB97M-V on a cluster": -14.7}, "spread_in_decades": 4.8}, {"celsius": 200, "log10_per_second": {"r²SCAN+rVV10": -8.1, "CCSD(T) on a cluster": -11.9, "HSE06-D3(BJ)": -9.3, "rev-vdW-DF2": -8.6, "RPBE": -14.3, "ωB97M-V on a cluster": -11.3}, "spread_in_decades": 3.8}, {"celsius": 300, "log10_per_second": {"r²SCAN+rVV10": -6.4, "CCSD(T) on a cluster": -9.6, "HSE06-D3(BJ)": -7.4, "rev-vdW-DF2": -6.8, "RPBE": -11.6, "ωB97M-V on a cluster": -9.1}, "spread_in_decades": 3.2}, {"celsius": 400, "log10_per_second": {"r²SCAN+rVV10": -5.3, "CCSD(T) on a cluster": -7.9, "HSE06-D3(BJ)": -6.1, "rev-vdW-DF2": -5.6, "RPBE": -9.6, "ωB97M-V on a cluster": -7.5}, "spread_in_decades": 2.6}]}, {"of": "From the adsorbed complex over the saddle. The molecule can desorb instead, so this doesn't rank gases by how readily they react.", "rates": [{"celsius": 100, "log10_per_second": {"r²SCAN+rVV10": -8.5, "CCSD(T) on a cluster": -13.3, "HSE06-D3(BJ)": -10.1, "rev-vdW-DF2": -8.8, "RPBE": -12.1, "ωB97M-V on a cluster": -12.5}, "spread_in_decades": 4.8}, {"celsius": 200, "log10_per_second": {"r²SCAN+rVV10": -4.4, "CCSD(T) on a cluster": -8.1, "HSE06-D3(BJ)": -5.6, "rev-vdW-DF2": -4.6, "RPBE": -7.2, "ωB97M-V on a cluster": -7.5}, "spread_in_decades": 3.7}, {"celsius": 300, "log10_per_second": {"r²SCAN+rVV10": -1.7, "CCSD(T) on a cluster": -4.8, "HSE06-D3(BJ)": -2.8, "rev-vdW-DF2": -1.9, "RPBE": -4.0, "ωB97M-V on a cluster": -4.3}, "spread_in_decades": 3.1}, {"celsius": 400, "log10_per_second": {"r²SCAN+rVV10": 0.2, "CCSD(T) on a cluster": -2.5, "HSE06-D3(BJ)": -0.7, "rev-vdW-DF2": 0.0, "RPBE": -1.8, "ωB97M-V on a cluster": -2.1}, "spread_in_decades": 2.7}]}]}, "notes": ["Where two minima follow each other on the path, the saddle between them wasn't located. They can differ in conformation or in bonding.", "HSE06-D3(BJ)'s exact exchange is on VASP's coarser grid (PRECFOCK = Fast). "], "states": {"about": "All of these are r²SCAN+rVV10's, unless a key names another method. An atom's number is its place in the cell, and a bonded neighbour is any atom within about 1.3 times the sum of the covalent radii, which at a saddle can be a mere contact. Energies count from the surface before the step, with any arriving gas far away. An imaginary wavenumber is from DFT's curvature along a direction that the optimiser's model gave, so its size is roughly a lower limit. Stiff vibrations are the harmonic ones above 1300 cm⁻¹, of the atoms around the reacting bonds alone. A slab's gap and edges are those of the whole thin slab at its k-points, surface states and underside included, so they aren't the material's own. Where a molecule has no bound empty level, its LUMO is a state of its box. The dipole is the whole cell's, and is positive where its positive end is on top. Bader's charges are from VASP's smooth valence density, in basins that critic2 found, and in tests lay up to 0.23 e from those of our DFT code (about 6% of Si's, and 10% of H's). ", "in_order": [{"state": "the surface before the step", "is": "a minimum", "lengths_Å": {"H108–H113": 3.69, "O97–H108": 0.97, "Si112–H113": 1.48}, "stiff_vibrations_per_cm": [2229, 3728], "bonded_neighbours_Å": {"O97": "H108 0.97, Si73 1.62", "H108": "O97 0.97", "Si112": "H113 1.48, O104 1.63, N124 1.69, N115 1.76", "H113": "Si112 1.48"}, "bader_charges_e": {"O97": -1.48, "H108": 0.68, "Si112": 3.01, "H113": -0.66}, "gap_eV": {"r²SCAN+rVV10": 4.43, "HSE06-D3(BJ)": 5.27}, "band_edges_from_the_vacuum_eV": {"r²SCAN+rVV10": {"highest_filled": -5.45, "lowest_empty": -1.02}, "HSE06-D3(BJ)": {"highest_filled": -6.13, "lowest_empty": -0.86}}, "dipole_e_Å": 0.43}, {"state": "the arriving gas", "is": "a molecule of NH₃", "lengths_Å": {"N132–H133": 1.01}, "stiff_vibrations_per_cm": [1663, 1665, 3449, 3570, 3574], "bonded_neighbours_Å": {"N132": "H134 1.01, H133 1.01, H135 1.01", "H133": "N132 1.01"}, "bader_charges_e": {"N132": -1.23, "H133": 0.41}, "homo_lumo_gap_eV": {"r²SCAN+rVV10": 6.21, "HSE06-D3(BJ)": 6.75}}, {"state": "the adsorbed complex", "is": "a minimum off the path, the lowest that was found with the gas whole, which may lie at another site", "energy_eV": -0.65, "lengths_Å": {"N132–H133": 1.02, "N132–H102": 1.66, "N132–O99": 2.67}, "stiff_vibrations_per_cm": [1646, 1659, 2224, 3421, 3528, 3566, 3717], "bonded_neighbours_Å": {"O99": "H102 1.02, Si75 1.61", "H102": "O99 1.02", "N132": "H135 1.01, H133 1.02, H134 1.02", "H133": "N132 1.02"}, "bader_charges_e": {"O99": -1.52, "H102": 0.67, "N132": -1.3, "H133": 0.45, "sum over the atoms from the gas": 0.08}, "gap_eV": {"r²SCAN+rVV10": 4.62, "HSE06-D3(BJ)": 5.24}, "dipole_e_Å": 0.78}, {"state": "the path's start", "is": "a minimum", "energy_eV": -0.16, "lengths_Å": {"Si112–N132": 3.47, "H133–O97": 4.48, "H108–H113": 2.28, "N132–H133": 1.02, "O97–H108": 0.96, "Si112–H113": 1.48}}, {"state": "intermediate 1", "is": "a minimum", "energy_eV": -0.03, "lengths_Å": {"Si112–N132": 2.23, "H133–O97": 2.2, "H108–H113": 1.76, "N132–H133": 1.02, "O97–H108": 0.97, "Si112–H113": 1.49}}, {"state": "the saddle", "is": "a saddle", "energy_eV": 0.9, "lengths_Å": {"Si112–N132": 1.89, "H133–O97": 1.54, "H108–H113": 0.89, "N132–H133": 1.07, "O97–H108": 1.34, "Si112–H113": 1.82}, "angles_deg": {"H133–N132–Si112": 113, "H113–Si112–N132": 83, "N132–H133–O97": 156, "H108–O97–H133": 74, "O97–H108–H113": 172, "Si112–H113–H108": 120}, "imaginary_wavenumber_per_cm": 564, "stiff_vibrations_per_cm": [1377, 1499, 1612, 1641, 2395, 2659, 3419, 3510], "bonded_neighbours_Å": {"O97": "Si73 1.59", "H108": "H113 0.89", "Si112": "O104 1.63, N124 1.73, N115 1.74, N132 1.89, H113 1.82", "H113": "H108 0.89, Si112 1.82", "N132": "H135 1.02, H134 1.02, H133 1.07, Si112 1.89", "H133": "N132 1.07"}, "bader_charges_e": {"O97": -1.47, "H108": 0.38, "Si112": 3.1, "H113": -0.45, "N132": -1.52, "H133": 0.58}, "gap_eV": {"r²SCAN+rVV10": 4.36, "HSE06-D3(BJ)": 5.01}, "dipole_e_Å": 0.79}, {"state": "the path's end", "is": "a minimum", "energy_eV": -0.26, "lengths_Å": {"Si112–N132": 1.74, "H133–O97": 0.98, "H108–H113": 0.74, "N132–H133": 1.88, "O97–H108": 2.74, "Si112–H113": 2.6}, "stiff_vibrations_per_cm": [1584, 3327, 3464, 3554, 4409], "bonded_neighbours_Å": {"O97": "H133 0.98, Si73 1.62", "H108": "H113 0.74", "Si112": "O104 1.62, N124 1.70, N115 1.73, N132 1.74", "H113": "H108 0.74", "N132": "H135 1.01, H134 1.02, Si112 1.74", "H133": "O97 0.98"}, "bader_charges_e": {"O97": -1.51, "H108": 0.01, "Si112": 3.13, "H113": -0.02, "N132": -1.64, "H133": 0.67}, "gap_eV": {"r²SCAN+rVV10": 4.48, "HSE06-D3(BJ)": 5.23}, "dipole_e_Å": 0.62}, {"state": "the surface after the step", "is": "a minimum", "lengths_Å": {"Si112–N132": 1.74, "H133–O97": 0.99, "N132–H133": 1.72}, "stiff_vibrations_per_cm": [1583, 3100, 3476, 3563], "bonded_neighbours_Å": {"O97": "H133 0.99, Si73 1.60", "Si112": "O104 1.61, N124 1.70, N115 1.73, N132 1.74", "N132": "H135 1.01, H134 1.02, Si112 1.74", "H133": "O97 0.99"}, "bader_charges_e": {"O97": -1.53, "Si112": 3.13, "N132": -1.65, "H133": 0.68}, "gap_eV": {"r²SCAN+rVV10": 4.42, "HSE06-D3(BJ)": 5.19}, "band_edges_from_the_vacuum_eV": {"r²SCAN+rVV10": {"highest_filled": -5.25, "lowest_empty": -0.83}, "HSE06-D3(BJ)": {"highest_filled": -5.94, "lowest_empty": -0.76}}, "dipole_e_Å": 0.65}, {"state": "the leaving gas", "is": "a molecule of H₂", "lengths_Å": {"H108–H113": 0.74}, "stiff_vibrations_per_cm": [4377], "bonded_neighbours_Å": {"H108": "H113 0.74", "H113": "H108 0.74"}, "bader_charges_e": {"H108": 0.03, "H113": -0.03}, "homo_lumo_gap_eV": {"r²SCAN+rVV10": 10.86, "HSE06-D3(BJ)": 11.46}}]}, "structures": {"about": "Positions in Å of the reacting groups and the atoms that hold them, with the vacuum along +z. The slab is periodic in its plane, so two bonded atoms may be printed a cell apart. The minima and saddles are r²SCAN+rVV10's.", "the path's start": "Si73 4.95 7.43 12.40; O97 5.21 7.97 13.91; O104 4.83 11.54 14.17; H108 5.29 8.92 14.08; Si112 4.51 11.23 15.74; H113 5.28 10.01 16.07; N115 2.82 10.75 15.91; N124 4.78 12.61 16.69; N132 7.92 11.64 15.30; H133 8.39 10.74 15.43; H134 7.75 11.72 14.30; H135 8.61 12.35 15.51", "the saddle": "Si73 4.91 7.36 12.39; O97 4.89 7.88 13.89; O104 4.99 11.87 14.36; H108 4.31 9.09 13.96; Si112 4.56 10.85 15.55; H113 4.01 9.91 14.10; N115 2.94 10.43 16.02; N124 5.10 11.77 16.91; N132 5.83 9.45 15.67; H133 5.60 8.62 15.04; H134 6.74 9.79 15.36; H135 5.96 9.14 16.64", "the path's end": "Si73 5.00 7.44 12.45; O97 5.51 7.69 13.96; O104 5.00 11.89 14.29; H108 3.53 9.52 13.50; Si112 4.74 11.33 15.78; H113 4.14 9.88 13.71; N115 3.08 10.95 16.10; N124 5.24 12.56 16.84; N132 5.61 9.82 15.81; H133 5.35 8.50 14.50; H134 6.59 9.91 15.56; H135 5.55 9.27 16.66"}, "notes_on_the_results": {"doubts": ["The path's start lies 0.49 eV above the adsorbed complex. No path up to it was converged, so a higher saddle may lie there. Or a much easier way may start from that complex.", "The products apart lie below the path's end, so the surface or the molecule has rearranged, and the desorption energy is no plain binding energy."]}, "run_times": ["search for the lowest product with the learned potential PET-MAD and D3(BJ), 2 runs (135 to 141 atoms): 663 to 885 s each on 16 vCPUs (AMD EPYC, Intel Xeon).", "first guesses at the step's saddles with the learned potential PET-MAD and D3(BJ), 2 runs (135 to 141 atoms): 659 to 698 s each on 16 vCPUs (AMD EPYC).", "relaxations with a learned potential, and not DFT, 3 runs (131 to 135 atoms): 36 to 60 s each on one shared H100.", "checks of the proposed structures with the learned potential PET-MAD and D3(BJ), 3 runs (135 to 141 atoms): 49 to 3,429 s each on 8 vCPUs (AMD EPYC).", "search for the step's paths with the learned potential PET-MAD and D3(BJ) (135 atoms): 6,944 s on 16 vCPUs (AMD EPYC).", "searches for saddles and their ends with a learned potential, and not DFT, 3 runs (135 atoms): 55 to 177 s each on one shared H100.", "single points of a molecule or a capped cluster in HSE06-D3(BJ), ωB97M-V, r²SCAN+rVV10, in a triple-zeta basis, in PySCF, 7 runs (2 to 20 atoms): 4 to 129 s each on 8 vCPUs (AMD EPYC, Intel Xeon).", "CCSD(T) of a molecule or a capped cluster in a triple-zeta basis, with MP2 in a quadruple-zeta one, in PySCF, 3 runs (2 to 16 atoms): 5 to 103 s each on 8 vCPUs (AMD EPYC, Intel Xeon).", "CCSD(T) of a molecule or a capped cluster in a triple-zeta basis, with MP2 in a quadruple-zeta one, in PySCF, 4 runs (18 to 20 atoms): 168 to 345 s each on 16 vCPUs (AMD EPYC, Intel Xeon)."]}